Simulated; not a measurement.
{"formula": "BiMg2InO6", "space_group": "R3", "property": "elastic stiffness", "method": {"name": "r²SCAN, from the stresses under strains of about 1% with the atoms relaxed, at 0 K", "program": "dft", "known_error": "In our tests of r²SCAN on semiconductors and insulators without moments, the bulk modulus was typically 6% from the measured one (167 crystals), and the shear modulus 4%, mostly too high (57)."}, "notes": ["The constants are the independent ones, in Voigt's notation, with x along a and y in the plane of a and b.", "The first three moduli are a polycrystal's, as Hill's means of Reuss's and Voigt's bounds, and they give the sound speeds and the Debye temperature. The hydrostatic bulk modulus is a single crystal's, in the limit of zero pressure. The minimum conductivity is Cahill's estimate of what vibrations alone would carry in the same solid fully disordered, at high temperature, and isn't the crystal's.", "An elastically stable crystal can still have unstable vibrations.", "The values leave out spin–orbit coupling.", "The remaining notes are on the crystal's structure and ground state.", "The gap of an oxide of Zn, Cd, In or tetravalent Sn in r²SCAN is often half the real one."], "values": {"bulk_modulus_GPa": 147, "shear_modulus_GPa": 78.6, "young_modulus_GPa": 200, "poisson_ratio": 0.27, "elastically_stable": true, "elastic_constants_GPa": {"C11": 266, "C12": 110, "C13": 87.7, "C33": 229, "C44": 78.8, "C14": 3.9, "C15": 0.6}, "density_g_per_cm3": 6.61, "hydrostatic_bulk_modulus_GPa": 146, "bulk_modulus_bounds_GPa": [146, 148], "shear_modulus_bounds_GPa": [78.5, 78.8], "universal_anisotropy_index": 0.03, "bulk_over_shear_modulus": 1.87, "young_moduli_along_x_y_z_GPa": [207, 207, 188], "linear_compressibilities_along_x_y_z_per_TPa": [1.99, 1.99, 2.85], "longitudinal_sound_speed_km_per_s": 6.17, "transverse_sound_speed_km_per_s": 3.45, "mean_sound_speed_km_per_s": 3.84, "debye_temperature_K": 503, "minimum_lattice_thermal_conductivity_W_per_m_K": 1.4}, "structure": {"cell": {"a": 5.339, "c": 14.292}, "sites": [["Bi", "3a", 0, 0, 0], ["Mg", "3a", 0, 0, 0.2075], ["Mg", "3a", 0, 0, 0.7063], ["In", "3a", 0, 0, 0.4935], ["O", "9b", 0.0332, 0.3615, 0.2709], ["O", "9b", 0.0457, 0.6826, 0.7693]], "relaxed_in": "r²SCAN", "starting_structure": "a calculated one from the Alexandria database"}, "ground_state": {"method": "r²SCAN", "program": "dft", "energy_above_hull_meV_per_atom": 0, "magnetic_order": "none"}, "run_times": {"this_property": ["r²SCAN relaxation in a fixed cell for the elastic constants, 4 runs (10 atoms, 196 k-points): from 18 s (4 steps) to 23 s (5 steps) on 16 vCPUs (AMD EPYC), summing to 83 s."]}}